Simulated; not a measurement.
{"formula": "Sc2Zn3In3", "space_group": "Pmmm", "property": "Bader charges", "method": {"name": "r²SCAN, with Bader's analysis of the density", "program": "our DFT code", "known_error": "In our tests on over 100 crystals, our DFT code's and VASP's mean charges of an element differed by 0.01 e in the median, and by about 0.3 e at most, in perchlorates, where our DFT code's match a calculation with all the electrons."}, "notes": ["A Bader charge is not an oxidation state: in a salt it's usually smaller, and in an alloy it also counts how the atoms share the space.", "Our own script averages the atoms' charges, and gives any maximum of the density on a bond between two like atoms of a non-metal or metalloid to those atoms.", "Electrons between the atoms, as in an electride, count as an atom's unless the density has a maximum there."], "structure": {"cell": {"a": 4.255, "b": 4.28, "c": 8.476}, "sites": [["Sc", "2q", 0, 0, 0.244], ["Zn", "1b", 0.5, 0, 0], ["Zn", "2t", 0.5, 0.5, 0.2366], ["In", "1d", 0.5, 0, 0.5], ["In", "1e", 0, 0.5, 0], ["In", "1g", 0, 0.5, 0.5]], "relaxed_in": "r²SCAN", "starting_structure": "a calculated one from the Alexandria database"}, "values": {"mean_charges_e": {"Sc": 1.41, "Zn": -0.43, "In": -0.51}, "mean_basin_volumes_Å3": {"Sc": 12.2, "Zn": 19.2, "In": 24.2}}, "ground_state": {"method": "r²SCAN", "program": "our DFT code", "energy_above_hull_meV_per_atom": 26, "magnetic_order": "none"}, "run_times": {"this_property": ["Our DFT code, r²SCAN single point with Bader charges (8 atoms, 512 k-points): 25 s on 4 vCPUs (AMD EPYC)."]}}